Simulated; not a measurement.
{"formula": "CaB2O4", "space_group": "P6_3", "property": "effective masses", "method": {"name": "r²SCAN without spin–orbit coupling or phonons, as the bare bands' conductivity masses, averaged over each edge's carriers at 300 K", "program": "The DFT code and BoltzTraP2 26.3.1"}, "notes": ["A carrier's mass is the harmonic mean over directions.", "The distance to the next band is the least at one k-point, among the states within 0.1 eV of the edge.", "A density-of-states mass gives the effective density of states at 300 K, and can lie under the conductivity mass where a band isn't parabolic.", "The remaining notes are on the crystal's structure and ground state.", "The gap in r²SCAN is typically 20 to 30% too narrow, by our tests."], "caution": "Some of these results are doubtful; see the notes after them.", "structure": {"cell": {"a": 8.894, "c": 7.308}, "sites": [["Ca", "2a", 0, 0, 0], ["Ca", "6c", 0.0339, 0.5168, 0.4649], ["B", "2b", "1/3", "2/3", 0.1812], ["B", "2b", "1/3", "2/3", 0.7958], ["B", "6c", 0.1565, 0.8297, 0.7818], ["B", "6c", 0.1573, 0.8311, 0.1653], ["O", "2b", "1/3", "2/3", 0.9896], ["O", "6c", 0.0079, 0.8185, 0.2625], ["O", "6c", 0.0109, 0.7075, 0.6643], ["O", "6c", 0.0992, 0.7769, 0.9734], ["O", "6c", 0.1858, 0.4972, 0.7288], ["O", "6c", 0.2093, 0.716, 0.2562]], "relaxed_in": "r²SCAN", "starting_structure": "a calculated one from the Open Quantum Materials Database"}, "values": {"electron_mass_mₑ": 3.5, "electron_masses_by_direction_mₑ": {"in the ab plane": 7.5, "along c": 1.7}, "electron_density_of_states_mass_mₑ": 3.1, "effective_density_of_conduction_states_at_300_K_per_cm3": 1.4e+20, "conduction_bottom_at": "Γ", "distance_to_the_next_conduction_band_eV": 0.07, "hole_mass_mₑ": 7.5, "hole_masses_by_direction_mₑ": {"in the ab plane": 7.8, "along c": 6.8}, "hole_density_of_states_mass_mₑ": 4.3, "effective_density_of_valence_states_at_300_K_per_cm3": 2.3e+20, "valence_top_at": "Γ", "distance_to_the_next_valence_band_eV": 0.02}, "ground_state": {"method": "r²SCAN", "program": "dft", "energy_above_hull_meV_per_atom": 29, "magnetic_order": "none"}, "notes_on_the_results": {"notes": ["The remaining notes are on the crystal's structure and ground state.", "The crystal lies 29 meV per atom above another structure of this formula, a measured one (COD 9009534) in space group Pccn."], "on_the_method": {"known_error": "We have no test on bands as narrow as its electrons' and holes', whose masses depend strongly on the functional, and whose real carriers often hop as small polarons."}}, "run_times": {"this_property": ["r²SCAN single point with band energies, 5 runs (56 atoms, 36 k-points): from 13 s (bands at 20 k-points) to 5.2 min (bands at 320 k-points) on 16 vCPUs, summing to 11 min.", "BoltzTraP2, band interpolation and Boltzmann transport (56 atoms, 16 bands, 126 irreducible k-points): 6 s on 4 vCPUs (AMD EPYC).", "Together these used 2.9 vCPU-hours."]}}